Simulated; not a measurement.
{"formula": "TiSnSe2", "space_group": "R-3m", "property": "Bader charges", "method": {"name": "r²SCAN, with Bader's analysis of the density", "program": "our DFT code", "known_error": "In our tests on over 100 crystals, our DFT code's and VASP's mean charges of an element differed by 0.01 e in the median, and by about 0.3 e at most, in perchlorates, where our DFT code's match a calculation with all the electrons."}, "notes": ["A Bader charge is not an oxidation state: in a salt it's usually smaller, and in an alloy it also counts how the atoms share the space.", "Our own script averages the atoms' charges, and gives any maximum of the density on a bond between two like atoms of a non-metal or metalloid to those atoms.", "Electrons between the atoms, as in an electride, count as an atom's unless the density has a maximum there.", "The values leave out spin–orbit coupling.", "The remaining notes are on the crystal's structure and ground state.", "Without a U, r²SCAN can turn an insulating sulfide or selenide with moments into a metal, as r²SCAN did GaV₄S₈ in our tests, though most such metals had no gap in HSE06 either."], "caution": "The crystal's structure or ground state is in some doubt; see the notes after the results.", "values": {"mean_charges_e": {"Ti": 1.64, "Sn": 0.34, "Se": -0.99}, "mean_basin_volumes_Å3": {"Ti": 9.7, "Sn": 31.6, "Se": 27.7}}, "structure": {"cell": {"a": 3.531, "c": 26.896}, "sites": [["Ti", "3a", 0, 0, 0], ["Sn", "3b", 0, 0, 0.5], ["Se", "6c", 0, 0, 0.3905]], "relaxed_in": "r²SCAN", "starting_structure": "a calculated one from the Alexandria database"}, "ground_state": {"method": "r²SCAN", "program": "our DFT code", "energy_above_hull_meV_per_atom": 71, "magnetic_order": "antiferromagnetic", "kind_of_order_is_decided_in_this_method": false}, "notes_on_the_results": {"notes": ["The remaining notes are on the crystal's structure and ground state.", "The magnetic order is undecided, since the lowest states are too close to rank with confidence. DFT often gives a metal weak moments that the real one lacks, so this one's may not be real."]}, "run_times": {"this_property": ["Our DFT code, r²SCAN single point with Bader charges (8 atoms, 1,323 k-points, spin-polarised): 39 s on 16 vCPUs (AMD EPYC)."]}}